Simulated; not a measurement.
{"formula": "Pd2Ga", "space_group": "Pnma", "property": "relaxed structure and ground state", "method": {"name": "vdW-DF3-opt2", "program": "VASP 6.6.1", "in_general": "The crystal is relaxed with density functional theory in VASP, a plane-wave PAW code, using vdW-DF3-opt2, a nonlocal van der Waals functional, with spin. DFT starts from a learned potential's guess (PET-MAD or PET-OMat) where that lies near the starting structure, and from the starting structure too where the guess goes far. A few collinear magnetic orders are tried wherever a moment survives, and the relaxation keeps the starting symmetry unless such an order lowers it. All this is at 0 K, for perfectly ordered crystals, without zero-point energy, spin–orbit coupling or a Hubbard U. VASP gives the energies, forces and stresses, and our own optimiser moves the atoms and the cell, with the stress corrected for the finite cutoff."}, "structure": {"cell": {"a": 5.528, "b": 4.071, "c": 7.833}, "sites": [["Pd", "4c", 0.0415, 0.25, 0.2084], ["Pd", "4c", 0.1637, 0.25, 0.5665], ["Ga", "4c", 0.2035, 0.25, 0.8926]], "relaxed_in": "vdW-DF3-opt2", "starting_structure": "a measured one from the Crystallography Open Database", "before_relaxation": {"space_group": "Pnma", "cell": {"a": 5.483, "b": 4.056, "c": 7.786}, "sites": [["Pd", "4c", 0.0429, 0.25, 0.2106], ["Pd", "4c", 0.1651, 0.25, 0.5666], ["Ga", "4c", 0.2016, 0.25, 0.8932]]}}, "values": {"volume_Å3_per_atom": 14.69, "density_g_per_cm3": 10.65, "formation_energy_eV_per_atom": -0.624, "band_gap_eV": 0.0, "magnetic_order": "none"}, "measured": ["Measured at 295 K: a = 5.483 Å, b = 4.056 Å and c = 7.786 Å (Kovnir et al., Zeitschrift für Kristallographie - New Crystal Structures 223, 7, 2008; COD 8102983). The relaxed volume is 1.8% larger. In the measured cell, the relaxed fractional coordinates put every atom within 0.02 Å of its measured place."], "notes_on_the_results": {"notes": ["Relaxed Pd₂Ga: space group Pnma, 12 atoms in the primitive cell, 14.69 Å³ per atom, 10.65 g/cm³", "Neighbours: Pd1 has 5 Ga (2 at 2.57, 1 at 2.63 and 2 at 2.87 Å) and 8 Pd at 2.83 to 3.00 Å. Pd2 has 5 Ga (4 at 2.56 and 1 at 3.00 Å) and 8 Pd at 2.83 to 3.00 Å. Ga has 10 Pd at 2.56 to 3.00 Å. The shortest Ga–Ga distance is 3.47 Å.", "Formation energy: −0.624 eV per atom, from fcc Pd (space group Fm-3m, ferromagnetic in vdW-DF3-opt2, unlike the real metal) and α-Ga (space group Cmce).", "Magnetism: no moments. No lower state came from starting with parallel spins.", "Band gap (vdW-DF3-opt2): none, so it is a metal. The density of states at the Fermi level, averaged over about 0.1 eV, is 0.42 per eV per atom."]}, "run_times": {"this_calculation": ["VASP, vdW-DF3-opt2 single point, 4 runs (12 atoms): from 83 s (36 k-points, spin-polarised, light settings) to 2.7 min (280 k-points) on 16 vCPUs, summing to 7.8 min.", "The learned potential PET-OMat, finite-difference Hessian to precondition DFT's relaxation (12 atoms): 7 s on 4 vCPUs (Intel Xeon).", "VASP, vdW-DF3-opt2 relaxation (12 atoms, 120 k-points, 3 steps): 4.0 min on 16 vCPUs (Intel Xeon).", "VASP, vdW-DF3-opt2 single point with band energies (12 atoms, 240 k-points, bands at 137 k-points): 6.3 min on 16 vCPUs (AMD EPYC).", "Together these used 4.8 vCPU-hours."]}}